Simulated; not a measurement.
{"formula": "HfZrPd2Sn2", "space_group": "Pm", "property": "band gap", "method": {"name": "HSE06, without phonons or spin–orbit coupling, but for the values that name the coupling", "program": "dft", "known_error": "In our tests on nine compounds of Pd, Pt or Ir without moments, none an oxide, fluoride or chloride, HSE06 missed the measured gap by 0.3 eV on average, either way."}, "notes": ["The change that spin–orbit coupling makes to the gap is from HSE06 made self-consistent with it.", "Coordinates of k are in the reciprocal axes of the conventional cell."], "structure": {"cell": {"a": 8.967, "b": 4.483, "c": 13.45, "beta": 109.47}, "sites": [["Hf", "1a", 0, 0, 0], ["Hf", "1a", 0.2501, 0, 0.5003], ["Hf", "1a", 0.4999, 0, 0], ["Hf", "1b", 0.1252, 0.5, 0.7503], ["Zr", "1a", 0.75, 0, 0.5003], ["Zr", "1b", 0.375, 0.5, 0.25], ["Zr", "1b", 0.6251, 0.5, 0.7503], ["Zr", "1b", 0.875, 0.5, 0.25], ["Pd", "1a", 0.1877, 0, 0.8751], ["Pd", "1a", 0.4364, 0, 0.3758], ["Pd", "1a", 0.6879, 0, 0.8764], ["Pd", "1a", 0.9392, 0, 0.3757], ["Pd", "1b", 0.062, 0.5, 0.1236], ["Pd", "1b", 0.3111, 0.5, 0.625], ["Pd", "1b", 0.5615, 0.5, 0.1237], ["Pd", "1b", 0.8144, 0.5, 0.6262], ["Sn", "1a", 0.1247, 0, 0.2495], ["Sn", "1a", 0.3745, 0, 0.7502], ["Sn", "1a", 0.6248, 0, 0.2498], ["Sn", "1a", 0.8761, 0, 0.751], ["Sn", "1b", 0.0008, 0.5, 0.5005], ["Sn", "1b", 0.2496, 0.5, 0.9993], ["Sn", "1b", 0.4997, 0.5, 0.5007], ["Sn", "1b", 0.75, 0.5, 0.0001]], "relaxed_in": "r²SCAN", "starting_structure": "a calculated one from the Open Quantum Materials Database"}, "values": {"band_gap_eV": 0.61, "gap_type": "direct", "valence_top_at": "Γ", "conduction_bottom_at": "Γ", "least_direct_gap_eV": 0.61, "band_gap_with_spin_orbit_eV": 0.59, "least_direct_gap_with_spin_orbit_eV": 0.59}, "ground_state": {"method": "r²SCAN", "program": "dft", "energy_above_hull_meV_per_atom": 0, "band_gap_eV": 0.52, "band_gap_with_spin_orbit_eV": 0.5, "magnetic_order": "none"}, "notes_on_the_results": {"notes": ["The conduction bands are as low at the zone-boundary point k = (0, 0.5, 0.5), to within 0.01 eV."]}, "run_times": {"this_property": ["HSE06 single point with band energies (24 atoms, 30 k-points, bands at 4 k-points): 66 s on 32 vCPUs (AMD EPYC).", "HSE06 single point with band energies (24 atoms, 8 k-points, bands at 1 k-point): 41 s on 16 vCPUs (AMD EPYC).", "HSE06+SOC single point with band energies (24 atoms, 8 k-points, bands at 1 k-point): 2.9 min on 32 vCPUs (AMD EPYC).", "Together these used 2.3 vCPU-hours."]}}